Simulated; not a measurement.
{"formula": "Ba4PtTi2O10", "space_group": "Cmce", "property": "shifts of the vibrations at Γ with pressure", "method": {"name": "harmonic modes at Γ, from force constants by perturbation theory in r²SCAN, in cells with 2% less and more volume, with the shape and atoms relaxed", "program": "The DFT code, with our own scripts for the modes and their slopes", "known_error": "In our tests on 14 insulators without moments, half of 62 measured slopes, all under 10 cm⁻¹ per GPa, were met within 0.4, and nine in ten within 1.1."}, "notes": ["A Grüneisen parameter is −d ln ν/d ln V, and a slope is that times the frequency over the bulk modulus, both at zero pressure and 0 K.", "In our tests, two codes' Grüneisen parameters differed by up to 0.15 for lines above 170 cm⁻¹, and mostly by up to 0.4 for those from 90 to 150, and none under 90 was compared. For a line near 90 cm⁻¹ that pressure softens fast, they were −5.9 and −4.4.", "Polar modes are taken at their transverse frequencies.", "The values leave out spin–orbit coupling.", "The remaining notes are on the crystal's structure and ground state.", "In our tests on compounds of Rh, Ir, Pd, Pt or Au with oxygen or a halogen, the gap in r²SCAN was typically 30 to 50% narrower than HSE06's, which may itself be too wide.", "With spin–orbit coupling a gap in r²SCAN is usually too narrow, so it needn't be nearer the real one than the gap without."], "caution": "The crystal's structure or ground state is in some doubt; see the notes after the results.", "values": {"highest_mode_slope_cm-1_per_GPa": 8.0, "highest_mode_gruneisen_parameter": 1.01, "least_gruneisen_parameter_of_modes_from_50_cm-1": 0.33, "modes": [{"frequency_cm-1": 54, "symmetry": "B1u", "allowed_in": "infrared", "gruneisen_parameter": 6.8, "slope_cm-1_per_GPa": 3.6, "kinetic_energy_and_motion": "Ba 48%, O 24%, Pt 22%"}, {"frequency_cm-1": 57, "symmetry": "Ag", "allowed_in": "Raman", "gruneisen_parameter": 5.3, "slope_cm-1_per_GPa": 3.0, "kinetic_energy_and_motion": "Ba 86%"}, {"frequency_cm-1": 59, "symmetry": "B1g", "allowed_in": "Raman", "gruneisen_parameter": 2.1, "slope_cm-1_per_GPa": 1.2, "kinetic_energy_and_motion": "Ba 63%, O 21%, Ti 16%"}, {"frequency_cm-1": 63, "symmetry": "B1u", "allowed_in": "infrared", "gruneisen_parameter": 2.0, "slope_cm-1_per_GPa": 1.3, "kinetic_energy_and_motion": "Ba 82%"}, {"frequency_cm-1": 64, "symmetry": "B2u", "allowed_in": "infrared", "gruneisen_parameter": 3.4, "slope_cm-1_per_GPa": 2.1, "kinetic_energy_and_motion": "Ba 96%"}, {"frequency_cm-1": 65, "symmetry": "Au", "allowed_in": "neither Raman nor infrared", "gruneisen_parameter": 1.7, "slope_cm-1_per_GPa": 1.1, "kinetic_energy_and_motion": "Ba 70%, Pt 22%"}, {"frequency_cm-1": 69, "symmetry": "Ag", "allowed_in": "Raman", "gruneisen_parameter": 1.6, "slope_cm-1_per_GPa": 1.1, "kinetic_energy_and_motion": "Ba 82%"}, {"frequency_cm-1": 78, "symmetry": "B3g", "allowed_in": "Raman", "gruneisen_parameter": 1.6, "slope_cm-1_per_GPa": 1.2, "kinetic_energy_and_motion": "Ba 96%"}, {"frequency_cm-1": 87, "symmetry": "B3g", "allowed_in": "Raman", "gruneisen_parameter": 3.2, "slope_cm-1_per_GPa": 2.8, "kinetic_energy_and_motion": "Ba 97%"}, {"frequency_cm-1": 89, "symmetry": "B1u", "allowed_in": "infrared", "gruneisen_parameter": 3.5, "slope_cm-1_per_GPa": 3.1, "kinetic_energy_and_motion": "Ba 73%"}, {"frequency_cm-1": 91, "symmetry": "B2u", "allowed_in": "infrared", "gruneisen_parameter": 3.4, "slope_cm-1_per_GPa": 3.0, "kinetic_energy_and_motion": "Ba 79%, Pt 15%"}, {"frequency_cm-1": 93, "symmetry": "B2g", "allowed_in": "Raman", "gruneisen_parameter": 1.9, "slope_cm-1_per_GPa": 1.7, "kinetic_energy_and_motion": "Ba 98%"}, {"frequency_cm-1": 93, "symmetry": "B3u", "allowed_in": "infrared", "gruneisen_parameter": 2.2, "slope_cm-1_per_GPa": 2.1, "kinetic_energy_and_motion": "Ba 81%"}, {"frequency_cm-1": 102, "symmetry": "Au", "allowed_in": "neither Raman nor infrared", "gruneisen_parameter": 2.0, "slope_cm-1_per_GPa": 2.1, "kinetic_energy_and_motion": "Ba 65%, Pt 28%"}, {"frequency_cm-1": 103, "symmetry": "B1g", "allowed_in": "Raman", "gruneisen_parameter": 2.1, "slope_cm-1_per_GPa": 2.1, "kinetic_energy_and_motion": "Ba 97%"}, {"frequency_cm-1": 105, "symmetry": "B3g", "allowed_in": "Raman", "gruneisen_parameter": 2.4, "slope_cm-1_per_GPa": 2.5, "kinetic_energy_and_motion": "Ba 95%"}, {"frequency_cm-1": 107, "symmetry": "Ag", "allowed_in": "Raman", "gruneisen_parameter": 2.5, "slope_cm-1_per_GPa": 2.7, "kinetic_energy_and_motion": "Ba 98%"}, {"frequency_cm-1": 109, "symmetry": "B2g", "allowed_in": "Raman", "gruneisen_parameter": 2.8, "slope_cm-1_per_GPa": 3.0, "kinetic_energy_and_motion": "Ba 83%, O 17%"}, {"frequency_cm-1": 113, "symmetry": "B2u", "allowed_in": "infrared", "gruneisen_parameter": 1.5, "slope_cm-1_per_GPa": 1.7, "kinetic_energy_and_motion": "O 37%, Pt 33%, Ba 28%"}, {"frequency_cm-1": 115, "symmetry": "B1u", "allowed_in": "infrared", "gruneisen_parameter": 1.9, "slope_cm-1_per_GPa": 2.1, "kinetic_energy_and_motion": "Ba 54%, Pt 37%"}, {"frequency_cm-1": 115, "symmetry": "B3u", "allowed_in": "infrared", "gruneisen_parameter": 2.1, "slope_cm-1_per_GPa": 2.4, "kinetic_energy_and_motion": "Pt 42%, Ba 37%, O 19%"}, {"frequency_cm-1": 117, "symmetry": "B3g", "allowed_in": "Raman", "gruneisen_parameter": 2.0, "slope_cm-1_per_GPa": 2.3, "kinetic_energy_and_motion": "Ba 95%"}, {"frequency_cm-1": 118, "symmetry": "B1g", "allowed_in": "Raman", "gruneisen_parameter": 3.2, "slope_cm-1_per_GPa": 3.7, "kinetic_energy_and_motion": "O 58%, Ba 32%"}, {"frequency_cm-1": 120, "symmetry": "Au", "allowed_in": "neither Raman nor infrared", "gruneisen_parameter": 2.4, "slope_cm-1_per_GPa": 2.8, "kinetic_energy_and_motion": "Ba 57%, Pt 29%"}, {"frequency_cm-1": 124, "symmetry": "Ag", "allowed_in": "Raman", "gruneisen_parameter": 2.3, "slope_cm-1_per_GPa": 2.8, "kinetic_energy_and_motion": "Ba 75%, O 22%"}, {"frequency_cm-1": 125, "symmetry": "B1u", "allowed_in": "infrared", "gruneisen_parameter": 2.6, "slope_cm-1_per_GPa": 3.2, "kinetic_energy_and_motion": "Ba 77%, Pt 16%"}, {"frequency_cm-1": 126, "symmetry": "B3u", "allowed_in": "infrared", "gruneisen_parameter": 2.9, "slope_cm-1_per_GPa": 3.6, "kinetic_energy_and_motion": "O 64%, Ba 23%"}, {"frequency_cm-1": 127, "symmetry": "B2u", "allowed_in": "infrared", "gruneisen_parameter": 2.6, "slope_cm-1_per_GPa": 3.2, "kinetic_energy_and_motion": "Pt 45%, Ba 25%, O 20%"}, {"frequency_cm-1": 135, "symmetry": "B2u", "allowed_in": "infrared", "gruneisen_parameter": 2.1, "slope_cm-1_per_GPa": 2.8, "kinetic_energy_and_motion": "Ba 93%"}, {"frequency_cm-1": 148, "symmetry": "B2g", "allowed_in": "Raman", "gruneisen_parameter": 1.2, "slope_cm-1_per_GPa": 1.7, "kinetic_energy_and_motion": "O 79%, Ba 17%"}, {"frequency_cm-1": 151, "symmetry": "Au", "allowed_in": "neither Raman nor infrared", "gruneisen_parameter": 1.4, "slope_cm-1_per_GPa": 2.1, "kinetic_energy_and_motion": "O 89%"}, {"frequency_cm-1": 152, "symmetry": "Ag", "allowed_in": "Raman", "gruneisen_parameter": 1.8, "slope_cm-1_per_GPa": 2.6, "kinetic_energy_and_motion": "Ba 46%, O 46%"}, {"frequency_cm-1": 153, "symmetry": "B2u", "allowed_in": "infrared", "gruneisen_parameter": 1.0, "slope_cm-1_per_GPa": 1.5, "kinetic_energy_and_motion": "O 55%, Pt 20%, Ba 18%"}, {"frequency_cm-1": 165, "symmetry": "B1g", "allowed_in": "Raman", "gruneisen_parameter": 1.5, "slope_cm-1_per_GPa": 2.5, "kinetic_energy_and_motion": "O 91%"}, {"frequency_cm-1": 166, "symmetry": "B3g", "allowed_in": "Raman", "gruneisen_parameter": 1.4, "slope_cm-1_per_GPa": 2.3, "kinetic_energy_and_motion": "O 52%, Ti 38%"}, {"frequency_cm-1": 193, "symmetry": "B3u", "allowed_in": "infrared", "gruneisen_parameter": 0.91, "slope_cm-1_per_GPa": 1.7, "kinetic_energy_and_motion": "O 86%"}, {"frequency_cm-1": 200, "symmetry": "B1u", "allowed_in": "infrared", "gruneisen_parameter": 0.56, "slope_cm-1_per_GPa": 1.1, "kinetic_energy_and_motion": "O 46%, Pt 31%, Ti 19%"}, {"frequency_cm-1": 202, "symmetry": "B3g", "allowed_in": "Raman", "gruneisen_parameter": 0.94, "slope_cm-1_per_GPa": 1.9, "kinetic_energy_and_motion": "O 84%"}, {"frequency_cm-1": 204, "symmetry": "Ag", "allowed_in": "Raman", "gruneisen_parameter": 1.3, "slope_cm-1_per_GPa": 2.6, "kinetic_energy_and_motion": "O 60%, Ti 32%"}, {"frequency_cm-1": 210, "symmetry": "B2g", "allowed_in": "Raman", "gruneisen_parameter": 1.61, "slope_cm-1_per_GPa": 3.3, "kinetic_energy_and_motion": "O 97%"}, {"frequency_cm-1": 212, "symmetry": "B1g", "allowed_in": "Raman", "gruneisen_parameter": 1.35, "slope_cm-1_per_GPa": 2.8, "kinetic_energy_and_motion": "O 100%"}, {"frequency_cm-1": 223, "symmetry": "B1u", "allowed_in": "infrared", "gruneisen_parameter": 0.89, "slope_cm-1_per_GPa": 1.9, "kinetic_energy_and_motion": "O 53%, Ti 39%"}, {"frequency_cm-1": 233, "symmetry": "B3g", "allowed_in": "Raman", "gruneisen_parameter": 2.15, "slope_cm-1_per_GPa": 4.9, "kinetic_energy_and_motion": "O 49%, Ti 48%"}, {"frequency_cm-1": 235, "symmetry": "B2u", "allowed_in": "infrared", "gruneisen_parameter": 1.04, "slope_cm-1_per_GPa": 2.4, "kinetic_energy_and_motion": "O 37%, Ti 35%, Pt 25%"}, {"frequency_cm-1": 243, "symmetry": "B2g", "allowed_in": "Raman", "gruneisen_parameter": 0.92, "slope_cm-1_per_GPa": 2.2, "kinetic_energy_and_motion": "O 98%"}, {"frequency_cm-1": 244, "symmetry": "Ag", "allowed_in": "Raman", "gruneisen_parameter": 2.63, "slope_cm-1_per_GPa": 6.3, "kinetic_energy_and_motion": "O 83%, Ti 15%"}, {"frequency_cm-1": 256, "symmetry": "B3u", "allowed_in": "infrared", "gruneisen_parameter": 0.64, "slope_cm-1_per_GPa": 1.6, "kinetic_energy_and_motion": "Ti 59%, O 39%"}, {"frequency_cm-1": 257, "symmetry": "B1u", "allowed_in": "infrared", "gruneisen_parameter": 1.04, "slope_cm-1_per_GPa": 2.6, "kinetic_energy_and_motion": "Ti 52%, O 41%"}, {"frequency_cm-1": 264, "symmetry": "B1g", "allowed_in": "Raman", "gruneisen_parameter": 0.81, "slope_cm-1_per_GPa": 2.1, "kinetic_energy_and_motion": "O 99%"}, {"frequency_cm-1": 283, "symmetry": "Au", "allowed_in": "neither Raman nor infrared", "gruneisen_parameter": 0.96, "slope_cm-1_per_GPa": 2.7, "kinetic_energy_and_motion": "O 93%"}, {"frequency_cm-1": 286, "symmetry": "B3g", "allowed_in": "Raman", "gruneisen_parameter": 1.31, "slope_cm-1_per_GPa": 3.7, "kinetic_energy_and_motion": "O 78%, Ti 21%"}, {"frequency_cm-1": 287, "symmetry": "B1g", "allowed_in": "Raman", "gruneisen_parameter": 0.43, "slope_cm-1_per_GPa": 1.2, "kinetic_energy_and_motion": "Ti 64%, O 32%"}, {"frequency_cm-1": 290, "symmetry": "B3u", "allowed_in": "infrared", "gruneisen_parameter": 1.01, "slope_cm-1_per_GPa": 2.9, "kinetic_energy_and_motion": "O 99%"}, {"frequency_cm-1": 301, "symmetry": "Au", "allowed_in": "neither Raman nor infrared", "gruneisen_parameter": 0.74, "slope_cm-1_per_GPa": 2.2, "kinetic_energy_and_motion": "O 97%"}, {"frequency_cm-1": 310, "symmetry": "B2u", "allowed_in": "infrared", "gruneisen_parameter": 1.32, "slope_cm-1_per_GPa": 4.0, "kinetic_energy_and_motion": "O 80%, Ti 17%"}, {"frequency_cm-1": 312, "symmetry": "B1u", "allowed_in": "infrared", "gruneisen_parameter": 0.61, "slope_cm-1_per_GPa": 1.9, "kinetic_energy_and_motion": "O 67%, Ti 29%"}, {"frequency_cm-1": 317, "symmetry": "Ag", "allowed_in": "Raman", "gruneisen_parameter": 1.02, "slope_cm-1_per_GPa": 3.2, "kinetic_energy_and_motion": "O 69%, Ti 30%"}, {"frequency_cm-1": 323, "symmetry": "B3u", "allowed_in": "infrared", "gruneisen_parameter": 0.36, "slope_cm-1_per_GPa": 1.2, "kinetic_energy_and_motion": "O 93%"}, {"frequency_cm-1": 328, "symmetry": "B2g", "allowed_in": "Raman", "gruneisen_parameter": 1.3, "slope_cm-1_per_GPa": 4.2, "kinetic_energy_and_motion": "O 100%"}, {"frequency_cm-1": 342, "symmetry": "B2u", "allowed_in": "infrared", "gruneisen_parameter": 0.73, "slope_cm-1_per_GPa": 2.5, "kinetic_energy_and_motion": "O 59%, Ti 35%"}, {"frequency_cm-1": 347, "symmetry": "B1u", "allowed_in": "infrared", "gruneisen_parameter": 1.16, "slope_cm-1_per_GPa": 4.0, "kinetic_energy_and_motion": "O 89%"}, {"frequency_cm-1": 361, "symmetry": "B1g", "allowed_in": "Raman", "gruneisen_parameter": 1.08, "slope_cm-1_per_GPa": 3.8, "kinetic_energy_and_motion": "O 100%; stretches Ti–O"}, {"frequency_cm-1": 362, "symmetry": "Au", "allowed_in": "neither Raman nor infrared", "gruneisen_parameter": 0.93, "slope_cm-1_per_GPa": 3.3, "kinetic_energy_and_motion": "O 98%"}, {"frequency_cm-1": 376, "symmetry": "B3g", "allowed_in": "Raman", "gruneisen_parameter": 0.57, "slope_cm-1_per_GPa": 2.1, "kinetic_energy_and_motion": "O 98%"}, {"frequency_cm-1": 377, "symmetry": "B2g", "allowed_in": "Raman", "gruneisen_parameter": 0.93, "slope_cm-1_per_GPa": 3.4, "kinetic_energy_and_motion": "O 100%"}, {"frequency_cm-1": 383, "symmetry": "Au", "allowed_in": "neither Raman nor infrared", "gruneisen_parameter": 1.03, "slope_cm-1_per_GPa": 3.9, "kinetic_energy_and_motion": "O 50%, Ti 48%; stretches Ti–O"}, {"frequency_cm-1": 384, "symmetry": "Ag", "allowed_in": "Raman", "gruneisen_parameter": 0.55, "slope_cm-1_per_GPa": 2.1, "kinetic_energy_and_motion": "O 83%, Ti 16%"}, {"frequency_cm-1": 395, "symmetry": "B3u", "allowed_in": "infrared", "gruneisen_parameter": 0.89, "slope_cm-1_per_GPa": 3.5, "kinetic_energy_and_motion": "O 100%; stretches Ti–O"}, {"frequency_cm-1": 400, "symmetry": "B3g", "allowed_in": "Raman", "gruneisen_parameter": 0.33, "slope_cm-1_per_GPa": 1.3, "kinetic_energy_and_motion": "O 86%"}, {"frequency_cm-1": 404, "symmetry": "Au", "allowed_in": "neither Raman nor infrared", "gruneisen_parameter": 0.76, "slope_cm-1_per_GPa": 3.0, "kinetic_energy_and_motion": "O 68%, Ti 32%"}, {"frequency_cm-1": 405, "symmetry": "B2u", "allowed_in": "infrared", "gruneisen_parameter": 0.94, "slope_cm-1_per_GPa": 3.7, "kinetic_energy_and_motion": "O 90%"}, {"frequency_cm-1": 413, "symmetry": "B1u", "allowed_in": "infrared", "gruneisen_parameter": 0.56, "slope_cm-1_per_GPa": 2.3, "kinetic_energy_and_motion": "O 92%"}, {"frequency_cm-1": 420, "symmetry": "B2g", "allowed_in": "Raman", "gruneisen_parameter": 0.77, "slope_cm-1_per_GPa": 3.2, "kinetic_energy_and_motion": "Ti 89%"}, {"frequency_cm-1": 422, "symmetry": "B2u", "allowed_in": "infrared", "gruneisen_parameter": 0.5, "slope_cm-1_per_GPa": 2.1, "kinetic_energy_and_motion": "O 70%, Ti 27%"}, {"frequency_cm-1": 432, "symmetry": "B1u", "allowed_in": "infrared", "gruneisen_parameter": 0.79, "slope_cm-1_per_GPa": 3.4, "kinetic_energy_and_motion": "O 96%; stretches Ti–O"}, {"frequency_cm-1": 433, "symmetry": "Ag", "allowed_in": "Raman", "gruneisen_parameter": 0.68, "slope_cm-1_per_GPa": 2.9, "kinetic_energy_and_motion": "O 66%, Ti 33%"}, {"frequency_cm-1": 472, "symmetry": "B3g", "allowed_in": "Raman", "gruneisen_parameter": 0.77, "slope_cm-1_per_GPa": 3.6, "kinetic_energy_and_motion": "O 74%, Ti 25%; stretches Ti–O"}, {"frequency_cm-1": 501, "symmetry": "Ag", "allowed_in": "Raman", "gruneisen_parameter": 0.75, "slope_cm-1_per_GPa": 3.7, "kinetic_energy_and_motion": "O 66%, Ti 33%; stretches Ti–O"}, {"frequency_cm-1": 505, "symmetry": "B2u", "allowed_in": "infrared", "gruneisen_parameter": 0.79, "slope_cm-1_per_GPa": 3.9, "kinetic_energy_and_motion": "O 80%, Ti 16%"}, {"frequency_cm-1": 510, "symmetry": "B1u", "allowed_in": "infrared", "gruneisen_parameter": 1.26, "slope_cm-1_per_GPa": 6.3, "kinetic_energy_and_motion": "O 85%"}, {"frequency_cm-1": 522, "symmetry": "B3u", "allowed_in": "infrared", "gruneisen_parameter": 1.1, "slope_cm-1_per_GPa": 5.7, "kinetic_energy_and_motion": "O 85%; stretches Ti–O"}, {"frequency_cm-1": 540, "symmetry": "Au", "allowed_in": "neither Raman nor infrared", "gruneisen_parameter": 0.66, "slope_cm-1_per_GPa": 3.5, "kinetic_energy_and_motion": "O 78%"}, {"frequency_cm-1": 544, "symmetry": "B1g", "allowed_in": "Raman", "gruneisen_parameter": 1.66, "slope_cm-1_per_GPa": 8.9, "kinetic_energy_and_motion": "O 98%; stretches Ti–O"}, {"frequency_cm-1": 557, "symmetry": "B3u", "allowed_in": "infrared", "gruneisen_parameter": 1.47, "slope_cm-1_per_GPa": 8.1, "kinetic_energy_and_motion": "O 97%; stretches Ti–O"}, {"frequency_cm-1": 563, "symmetry": "B2u", "allowed_in": "infrared", "gruneisen_parameter": 0.74, "slope_cm-1_per_GPa": 4.1, "kinetic_energy_and_motion": "O 85%"}, {"frequency_cm-1": 564, "symmetry": "Ag", "allowed_in": "Raman", "gruneisen_parameter": 1.02, "slope_cm-1_per_GPa": 5.7, "kinetic_energy_and_motion": "O 99%"}, {"frequency_cm-1": 565, "symmetry": "B1u", "allowed_in": "infrared", "gruneisen_parameter": 0.68, "slope_cm-1_per_GPa": 3.8, "kinetic_energy_and_motion": "O 88%"}, {"frequency_cm-1": 570, "symmetry": "B2g", "allowed_in": "Raman", "gruneisen_parameter": 0.53, "slope_cm-1_per_GPa": 3.0, "kinetic_energy_and_motion": "O 100%"}, {"frequency_cm-1": 573, "symmetry": "B3g", "allowed_in": "Raman", "gruneisen_parameter": 1.03, "slope_cm-1_per_GPa": 5.8, "kinetic_energy_and_motion": "O 96%"}, {"frequency_cm-1": 575, "symmetry": "B1g", "allowed_in": "Raman", "gruneisen_parameter": 0.73, "slope_cm-1_per_GPa": 4.1, "kinetic_energy_and_motion": "O 100%"}, {"frequency_cm-1": 587, "symmetry": "B2u", "allowed_in": "infrared", "gruneisen_parameter": 0.89, "slope_cm-1_per_GPa": 5.1, "kinetic_energy_and_motion": "O 81%"}, {"frequency_cm-1": 603, "symmetry": "Ag", "allowed_in": "Raman", "gruneisen_parameter": 0.52, "slope_cm-1_per_GPa": 3.1, "kinetic_energy_and_motion": "O 99%"}, {"frequency_cm-1": 605, "symmetry": "B3g", "allowed_in": "Raman", "gruneisen_parameter": 0.56, "slope_cm-1_per_GPa": 3.4, "kinetic_energy_and_motion": "O 100%"}, {"frequency_cm-1": 659, "symmetry": "B1u", "allowed_in": "infrared", "gruneisen_parameter": 0.64, "slope_cm-1_per_GPa": 4.2, "kinetic_energy_and_motion": "O 78%, Ti 22%; stretches Ti–O"}, {"frequency_cm-1": 676, "symmetry": "B3g", "allowed_in": "Raman", "gruneisen_parameter": 0.41, "slope_cm-1_per_GPa": 2.7, "kinetic_energy_and_motion": "O 77%, Ti 23%; stretches Ti–O"}, {"frequency_cm-1": 719, "symmetry": "B2u", "allowed_in": "infrared", "gruneisen_parameter": 0.36, "slope_cm-1_per_GPa": 2.5, "kinetic_energy_and_motion": "O 82%, Ti 18%; stretches Ti–O"}, {"frequency_cm-1": 724, "symmetry": "Ag", "allowed_in": "Raman", "gruneisen_parameter": 0.36, "slope_cm-1_per_GPa": 2.6, "kinetic_energy_and_motion": "O 82%, Ti 18%; stretches Ti–O"}, {"frequency_cm-1": 779, "symmetry": "B1u", "allowed_in": "infrared", "gruneisen_parameter": 0.89, "slope_cm-1_per_GPa": 6.8, "kinetic_energy_and_motion": "O 96%; stretches Ti–O"}, {"frequency_cm-1": 804, "symmetry": "B3g", "allowed_in": "Raman", "gruneisen_parameter": 1.01, "slope_cm-1_per_GPa": 8.0, "kinetic_energy_and_motion": "O 94%; stretches Ti–O"}], "bulk_modulus_GPa": 102, "percent_change_of_axes_for_1_percent_of_volume": {"a": 0.28, "b": 0.3, "c": 0.42}}, "structure": {"cell": {"a": 5.786, "b": 13.403, "c": 13.134}, "sites": [["Ba", "8f", 0, 0.0306, 0.3593], ["Ba", "8f", 0, 0.2346, 0.1049], ["Pt", "4a", 0, 0, 0], ["Ti", "8f", 0, 0.1368, 0.8444], ["O", "8e", 0.25, 0.3767, 0.25], ["O", "8f", 0, 0.0352, 0.151], ["O", "8f", 0, 0.2302, 0.351], ["O", "16g", 0.2251, 0.1095, 0.9615]], "relaxed_in": "r²SCAN", "starting_structure": "a calculated one from the Materials Project"}, "ground_state": {"method": "r²SCAN", "program": "dft", "energy_above_hull_meV_per_atom": 0, "magnetic_order": "none"}, "notes_on_the_results": {"notes": ["A separate calculation of its harmonic spectrum, by frozen waves, found no imaginary mode at its own wavevectors.", "The remaining notes are on the crystal's structure and ground state.", "The ground state's band edges weren't searched for again with spin–orbit coupling, so its gap with that may be too wide."]}, "run_times": {"this_property": ["r²SCAN relaxation in a fixed cell, 6 runs (34 atoms, 80 k-points): from 29 s (3 steps) to 54 s (7 steps) on 16 vCPUs (AMD EPYC), summing to 4.3 min.", "r²SCAN DFPT Γ-point phonons with their ground state, 3 runs (34 atoms, 30 k-points): 99 s to 2.6 min each on 16 vCPUs, summing to 6.0 min.", "Together these used 2.7 vCPU-hours."]}}